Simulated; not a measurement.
{"material": "amorphous SiO₂/largely crystalline HfO₂ with an oxide layer of 75% Pm and 25% Pb", "family": "dipole layers between amorphous silica and largely crystalline hafnia", "design": {"dopant": "Pm", "codopant": "Pb", "share": 25}, "added_cations_1e14_per_cm2": {"Pb": 1.81, "Pm": 5.44}, "method": "Learned potentials made this structure. NEP89 quenched the two films, and PET-MAD relaxed them, and then, with every mass set to 25 u, melted the middle of the stack at 5000 K, held it at 3200 K for 4.5 ps, cooled it to 1400 K in 9 ps and then to 100 K, and relaxed it. r²SCAN in our DFT code at 500 eV (PAW, Γ point, dipole correction) then relaxed it for up to 12 steps, towards 0.12 eV/Å. Atoms tagged 0 stayed where the potentials put them, and those tagged 2 moved as one body. The undoped stacks' and crystalline oxides' values were calculated beforehand in our DFT code, with the same PAW files. A threshold shift is the vacuum step of a blank, which is the same stack with a layer of HfO₂, less this stack's. The learned potential is poor for open 4f shells, so it melted La in place of Pm, and only the DFT relaxation tells the two apart. There Pm is trivalent, with its 4f electrons held in the core, so their levels are left out of the gap.", "check_against_measurements": "This method missed its check: for six elements, differences between mean shifts were 0.32 V off, where 0.25 was allowed and predicting no change gives 0.44. That supports a large change's direction, and not its size. The other quantities are unchecked. No measured shift was compared for Pb. No measured shift was compared for Pm.", "limits": "There is no silicon channel, gate metal or fixed charge, and the layer was put at the interface by hand. The potentials have no explicit long-range electrostatics. PET-MAD's energies favour large dipoles more than r²SCAN's do, so it probably exaggerates differences between layers. The slab's free faces can set its gap. The melt's height is fixed by an assumed volume for each oxide, which the added thickness mostly repeats.", "note": "This is one small glass. Its step scatters from glass to glass by 0.6 to 1.2 V, depending on the layer, so only the mean of many is a prediction. A state's shares are as our DFT code divides it among the atoms, and another division would give other shares.", "caution": "Some of these results are doubtful; see the notes after them.", "zero_of_the_shifts": "The blank only adds HfO₂ to HfO₂, which should shift nothing, yet its vacuum step lies 0.26 ± 0.05 V from that of the stack with no layer, for an unknown cause. So the zero of these shifts is unsure by about that much, and those from the blank were mostly more negative than the measured ones.", "threshold_shift_of_all_cells_V": {"mean": -0.621, "standard_error": 0.069, "cells": 128, "mean_from_the_stack_with_no_layer": -0.356}, "r2SCAN": {"vacuum_step_hafnia_less_silica_eV": 0.248, "slab_gap_eV": 2.284, "highest_filled_state_shares": {"O": 0.96, "Si": 0.0, "Hf": 0.03, "Pb": 0.0, "Pm": 0.01}, "lowest_empty_state_shares": {"O": 0.53, "Si": 0.43, "Hf": 0.0, "Pb": 0.04, "Pm": 0.0}, "threshold_shift_V": -1.339, "largest_force_left_eV_per_angstrom": 0.113, "dopants": {"Pb": {"effective_coordination_number": 3.45, "oxygen_bond_angstrom": 2.343, "share_of_its_oxygens_on_Si": 0.67, "share_of_its_oxygens_on_Hf": 0.5}, "Pm": {"effective_coordination_number": 6.23, "oxygen_bond_angstrom": 2.406, "share_of_its_oxygens_on_Si": 0.32, "share_of_its_oxygens_on_Hf": 0.74}}, "Si_O_Si_bridges": 42, "oxygens_on_one_Si": 11, "O_O_bonds": 0}, "structure_from_the_learned_potentials": {"cell_angstrom": [10.5, 10.5, 30.0], "elements": "O O O Si O O Si Si O O O O O O Si O O Si Si O O O Si O O Si Si Si Si O O O Si Si O O O O O O O O O Si O Si O O O O O O Si Si Si O Si O Si O Si O O Si O Si Si O O O O O O O Hf Hf O O O Hf O O O Hf O Hf Hf O O O O Hf O Hf O O Hf O Hf O Hf O O Hf O Hf O O O O O O Hf O O O O Hf Hf Hf O O O O O Hf O Hf O O O Hf Hf Hf O O Hf O Hf O O O O O Pb O Pm O Pm O O Pm Pm O O O Pm O Pb O O Pm O", "tags": "0101010001001100011110011111000000101000011100110011001110000000111100112121111221111222211111112111122221221222211122112221111212112112212211211111111111111111111", "positions_angstrom": [[1.491, 1.993, 9.021], [3.725, 2.318, 10.578], [9.067, 2.102, 5.515], [6.798, 8.979, 10.858], [9.126, 8.83, 7.672], [3.056, 2.298, 13.13], [10.117, 4.784, 8.396], [3.852, 3.66, 6.684], [1.049, 8.034, 7.739], [2.975, 8.383, 10.589], [8.272, 7.332, 5.672], [5.706, 0.946, 8.242], [7.094, 1.838, 10.247], [0.218, 10.256, 8.938], [5.2, 6.271, 7.298], [8.322, 10.027, 5.477], [3.523, 3.583, 8.244], [0.588, 0.896, 9.958], [4.092, 1.651, 12.119], [0.176, 3.449, 12.439], [10.163, 8.389, 14.766], [2.605, 4.09, 5.771], [10.39, 8.672, 8.675], [1.81, 8.85, 12.932], [10.306, 7.108, 12.485], [7.231, 2.135, 11.874], [0.712, 7.802, 13.674], [9.688, 3.418, 11.168], [1.323, 4.971, 6.146], [8.034, 4.657, 5.868], [4.728, 7.453, 6.292], [4.507, 6.543, 8.746], [7.152, 0.854, 8.993], [3.943, 8.838, 6.588], [9.958, 1.868, 10.561], [4.949, 4.838, 6.594], [10.103, 4.513, 9.996], [9.481, 3.463, 7.692], [6.614, 1.457, 5.796], [8.233, 0.871, 7.774], [0.058, 4.29, 5.406], [7.428, 9.91, 9.68], [7.926, 7.826, 11.242], [4.117, 8.016, 9.436], [1.112, 4.947, 7.774], [1.286, 8.006, 6.127], [8.136, 3.532, 11.632], [3.826, 0.035, 12.002], [4.82, 10.1, 6.161], [6.773, 6.34, 7.559], [5.622, 2.17, 12.331], [10.248, 7.953, 10.079], [9.26, 3.594, 6.075], [5.319, 1.043, 6.651], [2.922, 2.584, 9.288], [1.613, 3.374, 15.188], [2.557, 9.551, 11.666], [9.29, 6.03, 7.757], [9.034, 8.709, 6.048], [0.013, 8.662, 5.398], [8.076, 6.075, 6.675], [2.578, 8.879, 5.738], [1.52, 6.485, 5.649], [8.101, 0.973, 6.151], [5.505, 8.341, 10.131], [0.521, 3.588, 16.42], [9.501, 8.184, 11.523], [9.584, 9.599, 12.272], [3.565, 8.89, 8.167], [4.25, 2.17, 6.255], [6.406, 9.704, 12.206], [8.019, 1.389, 13.054], [6.907, 5.413, 23.895], [5.16, 10.26, 18.458], [4.195, 5.65, 23.995], [8.328, 7.454, 20.361], [1.404, 0.106, 15.328], [2.826, 1.487, 20.055], [1.517, 6.643, 14.459], [4.312, 1.748, 24.035], [8.219, 0.299, 24.037], [6.524, 2.631, 18.367], [0.879, 10.199, 20.577], [2.172, 6.485, 16.474], [9.164, 0.364, 15.299], [6.976, 7.341, 23.209], [1.413, 3.606, 22.426], [5.273, 7.363, 24.428], [10.493, 3.531, 24.014], [0.852, 0.024, 18.102], [3.179, 8.938, 19.037], [6.979, 9.502, 17.746], [7.017, 8.774, 19.754], [5.356, 6.433, 16.243], [8.351, 1.307, 21.705], [1.96, 7.055, 20.781], [9.569, 9.121, 23.83], [10.094, 7.488, 19.618], [3.583, 5.612, 19.89], [6.388, 7.638, 17.413], [0.929, 1.518, 19.439], [8.035, 8.099, 24.602], [8.322, 6.223, 22.064], [9.185, 5.15, 23.589], [5.702, 1.997, 22.602], [10.437, 9.721, 16.42], [2.726, 2.157, 22.953], [4.905, 5.438, 22.18], [4.797, 7.144, 20.293], [2.341, 5.063, 23.432], [2.99, 0.04, 24.194], [8.494, 9.054, 22.12], [6.397, 3.919, 22.447], [6.48, 10.395, 15.951], [3.481, 9.63, 21.814], [2.023, 4.204, 20.594], [10.268, 6.81, 24.075], [4.184, 8.977, 23.664], [4.851, 9.077, 20.24], [4.605, 1.831, 19.258], [4.642, 3.698, 24.509], [5.503, 0.058, 24.155], [8.03, 3.338, 23.493], [4.693, 3.809, 19.864], [9.698, 2.663, 19.597], [6.405, 4.633, 18.765], [7.223, 3.746, 20.648], [9.396, 1.842, 23.372], [3.763, 7.751, 16.215], [0.217, 0.393, 23.982], [6.058, 0.722, 20.533], [7.871, 1.859, 19.831], [6.839, 0.158, 22.529], [1.305, 8.606, 19.43], [2.204, 5.91, 18.426], [2.888, 7.391, 23.89], [1.698, 0.261, 22.461], [6.822, 4.822, 16.734], [1.305, 6.868, 22.683], [5.81, 8.812, 22.261], [0.438, 1.882, 21.833], [0.037, 5.178, 22.003], [0.847, 8.837, 22.798], [3.811, 1.813, 17.434], [3.902, 2.994, 15.527], [3.664, 5.226, 15.705], [7.627, 1.982, 16.208], [4.797, 5.629, 18.167], [3.31, 9.979, 16.89], [9.626, 3.01, 15.86], [0.31, 5.223, 16.697], [0.092, 1.143, 13.671], [0.197, 4.99, 19.396], [8.786, 8.684, 17.101], [1.501, 0.229, 11.122], [8.026, 5.891, 19.096], [7.591, 9.368, 14.059], [6.83, 7.026, 14.929], [2.006, 4.556, 13.206], [1.052, 2.976, 17.835], [1.197, 8.176, 17.224], [8.545, 6.512, 16.421], [8.191, 0.663, 18.214]]}, "structure_after_r2SCAN": {"cell_angstrom": [10.5, 10.5, 30.0], "elements": "O O O Si O O Si Si O O O O O O Si O O Si Si O O O Si O O Si Si Si Si O O O Si Si O O O O O O O O O Si O Si O O O O O O Si Si Si O Si O Si O Si O O Si O Si Si O O O O O O O Hf Hf O O O Hf O O O Hf O Hf Hf O O O O Hf O Hf O O Hf O Hf O Hf O O Hf O Hf O O O O O O Hf O O O O Hf Hf Hf O O O O O Hf O Hf O O O Hf Hf Hf O O Hf O Hf O O O O O Pb O Pm O Pm O O Pm Pm O O O Pm O Pb O O Pm O", "tags": "0101010001001100011110011111000000101000011100110011001110000000111100112121111221111222211111112111122221221222211122112221111212112112212211211111111111111111111", "positions_angstrom": [[1.491, 1.993, 9.021], [3.85, 2.18, 10.435], [9.067, 2.102, 5.515], [6.858, 8.961, 10.826], [9.126, 8.83, 7.672], [3.141, 2.394, 12.953], [10.117, 4.784, 8.396], [3.852, 3.66, 6.684], [1.049, 8.034, 7.739], [3.003, 8.413, 10.559], [8.272, 7.332, 5.672], [5.706, 0.946, 8.242], [7.22, 1.848, 10.232], [0.192, 10.24, 9.033], [5.2, 6.271, 7.298], [8.322, 10.027, 5.477], [3.523, 3.583, 8.244], [0.599, 0.912, 10.016], [4.197, 1.667, 12.015], [0.367, 3.709, 12.367], [10.374, 8.516, 14.658], [2.605, 4.09, 5.771], [10.39, 8.672, 8.675], [1.907, 8.911, 12.845], [10.387, 7.103, 12.418], [7.306, 2.234, 11.849], [0.822, 7.883, 13.523], [9.789, 3.511, 11.197], [1.323, 4.971, 6.146], [8.034, 4.657, 5.868], [4.728, 7.453, 6.292], [4.507, 6.543, 8.746], [7.152, 0.854, 8.993], [3.943, 8.838, 6.588], [10.048, 1.94, 10.65], [4.949, 4.838, 6.594], [10.128, 4.568, 9.979], [9.481, 3.463, 7.692], [6.614, 1.457, 5.796], [8.233, 0.871, 7.774], [0.058, 4.29, 5.406], [7.396, 9.876, 9.586], [7.947, 7.749, 11.117], [4.147, 8.026, 9.437], [1.112, 4.947, 7.774], [1.286, 8.006, 6.127], [8.221, 3.62, 11.606], [3.953, 0.045, 11.984], [4.82, 10.1, 6.161], [6.773, 6.34, 7.559], [5.683, 2.278, 12.219], [10.27, 7.784, 9.972], [9.26, 3.594, 6.075], [5.319, 1.043, 6.651], [2.935, 2.548, 9.258], [2.072, 3.815, 14.907], [2.656, 9.619, 11.62], [9.29, 6.03, 7.757], [9.034, 8.709, 6.048], [0.013, 8.662, 5.398], [8.076, 6.075, 6.675], [2.578, 8.879, 5.738], [1.52, 6.485, 5.649], [8.101, 0.973, 6.151], [5.514, 8.325, 10.169], [0.972, 3.952, 16.162], [9.523, 8.084, 11.398], [9.658, 9.554, 11.979], [3.565, 8.89, 8.167], [4.25, 2.17, 6.255], [6.583, 9.795, 12.128], [8.02, 1.591, 13.123], [7.463, 5.768, 23.425], [5.658, 10.572, 18.059], [4.751, 6.005, 23.525], [8.885, 7.792, 19.894], [1.976, 0.348, 15.1], [3.416, 1.814, 19.568], [1.72, 6.744, 14.258], [4.868, 2.102, 23.564], [8.775, 0.653, 23.567], [7.092, 3.016, 17.828], [1.426, 10.552, 20.152], [2.775, 6.857, 16.093], [9.735, 0.607, 14.964], [7.533, 7.695, 22.738], [1.969, 3.961, 21.956], [5.83, 7.718, 23.958], [11.049, 3.885, 23.544], [1.42, 0.369, 17.74], [3.702, 9.211, 18.618], [7.523, 9.877, 17.429], [7.523, 9.128, 19.384], [5.928, 6.844, 15.742], [8.926, 1.667, 21.224], [2.602, 7.358, 20.333], [10.126, 9.475, 23.36], [10.724, 7.72, 19.359], [4.109, 5.924, 19.402], [6.955, 8.012, 16.973], [1.49, 1.91, 19.071], [8.592, 8.453, 24.131], [8.878, 6.578, 21.594], [9.742, 5.505, 23.118], [6.258, 2.352, 22.131], [10.903, 10.013, 16.18], [3.282, 2.511, 22.483], [5.462, 5.792, 21.71], [5.396, 7.418, 19.772], [2.897, 5.417, 22.962], [3.546, 0.394, 23.724], [9.05, 9.408, 21.65], [6.953, 4.273, 21.976], [7.047, 10.719, 15.634], [4.025, 9.955, 21.347], [2.569, 4.516, 20.119], [10.825, 7.165, 23.604], [4.741, 9.332, 23.194], [5.381, 9.346, 19.806], [5.191, 2.156, 18.77], [5.199, 4.052, 24.039], [6.059, 0.412, 23.684], [8.586, 3.692, 23.023], [5.23, 4.148, 19.329], [10.254, 3.118, 19.179], [6.924, 5.013, 18.255], [7.733, 4.131, 20.153], [9.953, 2.197, 22.901], [4.285, 8.158, 15.799], [0.774, 0.747, 23.512], [6.663, 1.161, 20.03], [8.435, 2.284, 19.369], [7.395, 0.512, 22.059], [1.836, 8.936, 19.045], [2.698, 6.169, 17.949], [3.444, 7.745, 23.42], [2.255, 0.615, 21.991], [7.355, 5.247, 16.242], [1.861, 7.222, 22.213], [6.366, 9.166, 21.791], [1.007, 2.236, 21.335], [0.587, 5.521, 21.521], [1.403, 9.191, 22.327], [4.406, 2.102, 16.912], [4.471, 3.391, 15.124], [4.203, 5.664, 15.133], [8.144, 2.21, 15.757], [5.288, 5.97, 17.622], [3.757, 10.297, 16.59], [10.24, 3.127, 15.516], [0.523, 5.493, 16.501], [0.848, 1.812, 13.854], [0.736, 5.334, 19.008], [9.401, 8.988, 17.132], [1.645, 0.32, 11.091], [8.587, 6.256, 18.6], [8.071, 9.7, 13.803], [7.42, 7.477, 14.513], [2.312, 4.93, 12.905], [1.647, 3.33, 17.488], [1.746, 8.5, 16.854], [9.029, 6.934, 16.172], [8.768, 1.058, 17.754]]}, "notes_on_the_results": {"known_limit": "Where our DFT code holds a lanthanide's 4f shell in the core, it uses pslibrary's PAW files with an added f projector. That projector was set by agreement with VASP, so a repeat in VASP isn't wholly independent. "}, "run_times": ["melt and quench of 2 cells with the learned potential PET-MAD, 64 runs (163 atoms): 2,333 to 4,987 s each on 4 vCPUs (AMD EPYC, Intel Xeon).", "r²SCAN relaxation in our DFT code, 128 runs (163 atoms): 156 to 1,598 s each on 16 vCPUs (AMD EPYC, Intel Xeon).", "HSE06 single point in our DFT code, 4 runs (163 atoms): 1,265 to 1,348 s each on 16 vCPUs (AMD EPYC, Intel Xeon)."]}